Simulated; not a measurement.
{"formula": "RbMnBi", "space_group": "P4/nmm", "property": "altermagnetism and spin splitting", "method": {"name": "r²SCAN+rVV10", "program": "dft", "known_error": "Its classing of a given order agreed with a second analysis for all 137 antiferromagnets in our tests, so it is as sure as the calculated order and structure."}, "notes": ["In the calculated order, spins are opposed in all of the Mn–Mn pairs at 3.39 Å and in none at 4.80 Å. The real crystal's pattern can be another.", "The values leave out spin–orbit coupling.", "The remaining notes are on the crystal's structure and ground state.", "The ground state's two gaps alone don't show whether spin–orbit coupling has inverted the bands.", "Without spin–orbit coupling, the gap in r²SCAN+rVV10 of a compound of Pb, Bi or Po can be far wider than the real one, as it is in PbTe and Bi₂Te₃.", "With spin–orbit coupling a gap in r²SCAN+rVV10 is usually too narrow, unless the bands are inverted, so it needn't be nearer the real one than the gap without.", "r²SCAN+rVV10 can choose the wrong magnetic order, or give one to a crystal that really has none."], "structure": {"origin_choice": 2, "cell": {"a": 4.796, "c": 8.574}, "sites": [["Rb", "2c", 0.25, 0.25, 0.349], ["Mn", "2a", 0.75, 0.25, 0], ["Bi", "2c", 0.25, 0.25, 0.8129]], "relaxed_in": "r²SCAN+rVV10", "starting_structure": "a calculated one from the Materials Project"}, "values": {"is_altermagnet": false, "largest_spin_moment_within_a_sphere_μB": 4.37}, "measured": ["Measured: ordered moment 4.24 μB (powder, for Mn, 4.2 K, neutron diffraction)."], "ground_state": {"method": "r²SCAN+rVV10", "program": "dft", "energy_above_hull_meV_per_atom": 0, "magnetic_order": "antiferromagnetic"}, "notes_on_the_results": {"notes": ["It isn't an altermagnet, since a translation takes one spin's atoms to the other's, which makes the two spins' bands the same at every k-point. None of the orders that were searched is one."]}}